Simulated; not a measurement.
{"formula": "Al2Ti5N3", "space_group": "R-3m", "property": "surface energy and work function", "of": {"face": "(1 0 -1 1)", "terminations": ["Al, with Ti at 0.74 Å, Ti at 0.98 Å, N at 1.54 Å, N at 1.90 Å and Ti at 2.33 Å beneath it as cut", "Ti, with N at 0.92 Å, Al at 1.60 Å, Ti at 1.85 Å and Ti at 2.34 Å beneath it as cut"]}, "method": {"name": "r²SCAN on a slab", "program": "dft", "known_error": "In our r²SCAN tests, work functions were 0.2 eV too low on average and up to 0.7 (37 faces of 16 crystals), and five elements' mean surface energies within 21% of measurement; compounds' are untested."}, "notes": ["The surface stress is rough: in our test on one face of a metal, it went from 0.8 to 1.9 N/m with the mesh and the thickness.", "The cut isn't flat, but goes round some atoms.", "The cut breaks 33.4 Ti–Ti (2.90 to 2.98 Å), 12.5 Ti–N (2.07 to 2.12 Å), 10.4 Al–Ti (2.81 to 2.83 Å) and 8.4 Al–Al (2.98 Å) bonds per nm², for the two new faces together.", "The slab's two sides differ, so its energy and stress are their means, and any pair of numbers is in the order of the terminations.", "The slab is bare and stoichiometric. A learned potential (PET-OMat) chose its cut and starting positions, from which r²SCAN relaxed it, with its middle held. A reconstruction may have been missed, and no other thickness was tried."], "values": {"mean_surface_energy_J_per_m2": 2.05, "work_function_eV": [3.92, 3.46], "mean_tensile_surface_stress_averaged_over_directions_N_per_m": 2.0, "outer_atoms_move_out_from_slab_middle_A": [{"Al": -0.23}, {"Ti": -0.23}]}, "structure": {"cell": {"a": 2.98, "c": 48.135}, "sites": [["Al", "6c", 0, 0, 0.0959], ["Ti", "3a", 0, 0, 0], ["Ti", "6c", 0, 0, 0.1909], ["Ti", "6c", 0, 0, 0.2837], ["N", "3b", 0, 0, 0.5], ["N", "6c", 0, 0, 0.3592]], "relaxed_in": "r²SCAN", "starting_structure": "a calculated one, made by putting other elements into a structure from the Materials Project or the Crystallography Open Database and relaxing it with the learned potential PET-OMat", "slab": {"atoms": 40, "thickness_A": 10.3, "surface_cell": {"a": 2.98, "b": 16.14, "gamma": 95.3}}}, "ground_state": {"method": "r²SCAN", "program": "dft", "energy_above_hull_meV_per_atom": 9, "magnetic_order": "none"}, "run_times": {"this_property": ["The learned potential PET-OMat, first guess at the structure, which DFT may not use (10 atoms): 8 s on 4 vCPUs (AMD EPYC).", "The learned potential PET-OMat, screening and relaxations of candidate slabs, 3 runs (at most 112 atoms): from 42 s (1 face) to 5.3 min (14 faces) on 16 vCPUs (AMD EPYC), summing to 8.7 min.", "r²SCAN relaxation in a fixed cell, 2 runs (40 atoms, 39 k-points, cell with vacuum, 5 steps): 4 to 6 s each on one H100 GPU.", "r²SCAN relaxation in a fixed cell, 2 runs (10 atoms, 169 k-points, cell with vacuum): 8 s (4 steps) and 10 s (5 steps) on 16 vCPUs (AMD EPYC).", "r²SCAN single point, 5 runs: from 20 s (10 atoms, 361 k-points, cell with vacuum) to 12 min (40 atoms, 76 k-points, cell with vacuum) on 4 vCPUs, summing to 20 min.", "r²SCAN single point (10 atoms, 1,976 k-points): 33 s on 16 vCPUs (AMD EPYC).", "r²SCAN single point (10 atoms, 1,805 k-points): 30 s on 4 vCPUs (AMD EPYC 9R45).", "Together these used 3.9 vCPU-hours and 10 s of an H100.", "These runs were for 4 cuts of its faces together."]}}